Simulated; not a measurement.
{"formula": "Co21Ge2B6", "space_group": "Fm-3m", "property": "magnetic ground state among collinear orders", "method": {"name": "r²SCAN", "program": "dft", "known_error": "On metals of V to Ni other than oxides and halides in our tests, it told rightly whether a magnet has a net moment or is an antiferromagnet in 82 of 96, made strong magnets' net moments 14% too large on average, and gave moments to 13 of 22 that have no magnetic order."}, "notes": ["The moments are spins alone, and a site's is that within a sphere whose radius is about 0.4 of its atom's shortest bond.", "A label such as Co1 counts that element's sites, in the structure's order.", "Moments that are too large can reverse the polarisation's sign, as they do in iron.", "r²SCAN puts the magnetic metals Cr, Fe and Co too low in energy beside many of their compounds, so one that has been made can seem unstable, most of all where that element is among its competing phases.", "In our tests r²SCAN made most magnetic metals' net moments too large, a few by over half. A weak moment can be several times too large, and even a large one may not be real."], "caution": "Some of these results are doubtful; see the notes after them.", "values": {"magnetic_order": "ferromagnetic", "kind_of_order_is_decided_in_this_method": true, "net_moment_μB_per_formula_unit": 24.79, "magnetisation_T": 1.03, "site_moments_μB": {"Co1": 2.09, "Co2": 0.76, "Co3": 1.57, "Ge": -0.03, "B": -0.09}, "spin_polarisation_at_fermi_level_percent": -48, "list_of_orders": [{"order": "parallel spins", "energy_meV_per_magnetic_atom": 0}, {"order": "spins opposed in none of the Co3–Co3 pairs at 2.36 Å, none of the Co2–Co2 pairs at 2.49 Å and all of the Co1–Co3 pairs at 2.49 Å", "energy_meV_per_magnetic_atom": 26}, {"order": "spins opposed in 2/3 of the Co3–Co3 pairs at 2.36 Å, none of the Co2–Co2 pairs at 2.49 Å and none of the Co1–Co3 pairs at 2.49 Å", "energy_meV_per_magnetic_atom": 55}]}, "measured": ["Measured: saturation moment per atom 0.406 μB (tau (Cr23C6 type), per Co atom, extrapolated to 0 K and infinite field).", "Measured: saturation moment per atom 0.406 μB (Cr23C6 type)."], "structure": {"cell": {"a": 10.384}, "sites": [["Co", "4a", 0, 0, 0], ["Co", "32f", 0.3802, 0.3802, 0.3802], ["Co", "48h", 0, 0.1698, 0.1698], ["Ge", "8c", 0.25, 0.25, 0.25], ["B", "24e", 0.2787, 0, 0]], "relaxed_in": "r²SCAN", "starting_structure": "a calculated one from the Materials Project"}, "ground_state": {"method": "r²SCAN", "program": "dft", "energy_above_hull_meV_per_atom": 27}, "notes_on_the_results": {"notes": ["By their coarse meshes of k-points, the list's energies can be several meV off.", "The polarisation is averaged over about 0.1 eV, and is negative since it favours the minority spin.", "This is the lowest state found from ten collinear starts. The list's distances and energies, per Co, are from rougher runs with fewer k-points, on the structure relaxed from parallel spins. With the two compared states relaxed and with the full k-points, the best other state lies 26 meV per Co higher. The list leaves out further states, from +77 up."]}}